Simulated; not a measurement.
{"film": "amorphous Ta₃N₅", "gas": "H₂O", "bond": "Ta–N", "reaction": "Ta–N + H₂O → Ta–OH + H–N", "method": "Plane-wave PAW DFT in VASP 6.6.1, at Γ, in fixed periodic cells with one molecule and no spin. The learned potential PET-MAD, with D3(BJ), proposed paths from each bond's roomiest sides, chose the bonds that DFT repeats, and chose the optimiser's steps. r²SCAN+rVV10 converged every minimum and saddle on its own forces at 400 eV, and relaxed down both sides of each saddle. Vibrations, and the energies that an outcome or a doubt quotes, are also at those settings. The other energies are single points at those structures, at 600 eV and with harder PAW datasets for most non-metals, in r²SCAN+rVV10, r²SCAN, rev-vdW-DF2 and PBE0-D3(BJ), of which the last three may prefer other structures. The top and the products were also tried as a triplet and with opposed spins, in r²SCAN+rVV10.", "cells": "The film is modelled by 5 periodic cells, with no surface, which were chosen from 8 for a low energy and a wide gap. They were quenched from the melt, with springs to keep hot anions from pairing: 3 by the learned potential NEP89, under 1 GPa, at a median of about 40 K/ps and 2 by the learned potential PET-MAD-S 1.6 at a median of about 300 K/ps. The learned potential PET-MAD-S 1.6 then annealed each briefly and kept whichever of 230 or more local disturbances lowered it, and r²SCAN+rVV10 relaxed it to zero stress. This record uses 3 of them, with their atoms relaxed again in VASP.", "atoms_in_a_cell": {"N": 70, "Ta": 42}, "check_against_measurements": "These reactions missed our check against the literature, which is thin, and covers only H₂O and H₂ at Si–O, Ge–O, Si–Si and Si–N. With zero-point energies, r²SCAN+rVV10's lowest energies of reaction were 0.5 to 1.6 eV under four measured enthalpies, in silica, a sodium silicate and amorphous silicon, with one sign right. That mean error of 1.1 eV, or 530% of their size, misses both our first mark of 35% and the looser 0.3 eV that replaced it. Looking afterwards, we found each measured value between our lowest and typical ones, so these quickly made cells' most strained bonds are probably weaker than those that such measurements see. Only two of three measured orders were right, as H₂ came out harder to free from silicon than from its nitride. Two barriers met their mark of 25% on average, which says little: H₂'s release from silicon was 36% too high, and SiO₂'s typical barrier for H₂O matched a value that a model only extrapolates from the growth of cracks.", "known_errors": "In 14 such reactions of small molecules, all four functionals put the top too low against CCSD(T), by 0.16 to 0.23 eV on average (12 to 18%). So their agreement doesn't bound the error, and a rate may be 10³ to 10⁴ times too high at 25 °C, though tunnelling would raise the true one. Their energies of reaction were 0.03 to 0.05 eV off (4 to 8%). At 26 bonds in films, none of them a sulphide or selenide, our second DFT code agreed in r²SCAN+rVV10 to about 0.01 eV (1 to 2%). So did a 2×2×2 mesh, but for In₂O₃ and silicon's Si–Si, where it was 0.05 to 0.08 eV higher (3 to 13%). The search can miss the molecule's lowest pose near a bond, which leaves a barrier too low. The rest is by the learned potential. In a cell twice as wide, tops moved by 0.05 eV on average (3%) and products by 0.08 eV (13%), mostly down. The choice of random bonds leaves a typical value unsure by about 0.2 eV (11% of a top, and 27% of an energy of reaction), and a lowest value depends on these cells' few most strained bonds. The search is less sure in a film with a metal. In three of six such cases, twice the effort found a top or products 0.3 to 0.4 eV lower (about half the lowest values' mean size). It moved medians by up to 0.4 eV (45% of their mean size) for H₂O, and by up to 1.9 eV (160%) for HBr in Al₂O₃, so a large molecule's typical values in a dense film mean little.", "definitions": "The molecule H–Y splits across one of the film's bonds M–X, to give M–Y and X–H. Here M is Ta, X is N, and Y is the molecule's O. At a metal, Y usually ends among several cations, of which M is only one and needn't be the nearest, so a film's different bonds can give much the same products. Energies over the free gas include the strain of making room in a cell of fixed volume, which a surface would spare, and which can outweigh the bonds' own energies in a dense film or for a large molecule. The molecule reacts alone, inside the film. A second molecule, a surface, a charge or a radical can lower the barrier greatly. Other reactions, as where H goes to an atom that isn't bonded to M, weren't searched, and may be easier or end lower. These products too may lie lower once they have moved further apart. The top is the path's highest saddle, and the barrier counts from the lowest minimum found before it, which is usually the intact molecule near the bond or bound to M. Its way through the film to that minimum isn't included, and may be the slower step. The potential also proposed other forms of the molecule and of the products near the path's two ends, and the ways between those and the path weren't followed. The energy of reaction is that of the products' lowest form found. Where the film relaxed lower once the gas was taken away, energies count from that. Rates are for one bond, by harmonic transition-state theory, with no tunnelling or back reaction. Only the molecule, M, X and X's own H vibrate, none more softly than 60 cm⁻¹. A prefactor goes with the barrier as given, and so holds the zero-point term. The rate at 1 bar is the rate once there times the chance that a molecule is there, in equilibrium with an ideal gas, and free energies have each gas at 1 bar. The film needn't last at these temperatures.", "search": "The cells have 718 such bonds. The potential searched 24 at random, and 24 more whose tops or products were their cell's lowest in a quicker look at the rest. At the random ones it found other bonds reacting too or instead at 12, the molecule splitting at another bond first at 4, products that didn't last at 3, the molecule falling apart once it was put there at 2, no path at 2 and a saddle at 1. Those counts aren't DFT's.", "summary_eV": {"the lowest top over the free gas": {"r²SCAN+rVV10": -0.44, "r²SCAN": -0.14, "rev-vdW-DF2": -0.23, "PBE0-D3(BJ)": -0.38, "note": "Of the 5 bonds studied, the molecule falls apart with no barrier once it's put there at 1 and splits at another bond first at 1. The lowest start with no barrier lies about 0.2 eV under the free gas, in r²SCAN+rVV10. By the potential, the molecule splits at another bond first at 4 of 24 random bonds, so it may have easier ways to react. M and X stay bonded."}, "the barrier at the bond with the lowest top": {"r²SCAN+rVV10": 0.05, "r²SCAN": 0.05, "rev-vdW-DF2": 0.05, "PBE0-D3(BJ)": 0.12, "note": "Of the 5 bonds studied, the molecule falls apart with no barrier once it's put there at 1 and splits at another bond first at 1. By the potential, the molecule splits at another bond first at 4 of 24 random bonds, so it may have easier ways to react. M and X stay bonded."}, "the lowest energy of reaction": {"r²SCAN+rVV10": -1.59, "r²SCAN": -1.29, "rev-vdW-DF2": -1.3, "PBE0-D3(BJ)": -1.5, "note": "M and X stay bonded."}, "a typical top over the free gas": {"note": "Of the 3 typical bonds studied, the molecule falls apart with no barrier once it's put there at 1 and splits at another bond first at 1."}, "a typical barrier": {"note": "None is given at a metal, where it would mostly measure dragging a bound molecule from another cation to a crowded bond."}, "a typical energy of reaction": {"r²SCAN+rVV10": -0.85, "r²SCAN": -0.53, "rev-vdW-DF2": -0.73, "PBE0-D3(BJ)": -0.78, "note": "It's over 3 bonds. The potential found a path of this reaction's own at only 3 of 24 random bonds. M and X stay bonded at 3 of them."}}, "methods_agree_on": {"the sign of the lowest energy of reaction": true, "the sign of a typical energy of reaction": true, "the order of the bonds' tops": true, "the order of their energies of reaction": true}, "bonds": [{"cell": 1, "atoms_M_and_X": [96, 62], "chosen_for": "being typical", "outcome": "Once put beside the bond, the molecule falls apart with no barrier. It was let go from a structure that the potential had relaxed with the molecule held together, which is no minimum, and which r²SCAN+rVV10 at 400 eV puts about 0.2 eV under the free gas. M and X stay bonded in the products.", "over_the_free_gas_and_the_bare_film_eV": {"products": {"r²SCAN+rVV10": -1.15, "r²SCAN": -0.84, "rev-vdW-DF2": -1.02, "PBE0-D3(BJ)": -1.11}}, "r²SCAN+rVV10": {"zero-point_energies_to_add_eV": {"products": 0.09}, "bare_film": {"M's_neighbours_Å": "N 1.97, N 2.02, N 2.17, N 2.18, N 2.31, N 2.34, N 2.35", "X's_neighbours_Å": "Ta 1.92, Ta 2.09, Ta 2.17", "angles_at_X_from_M_degrees": [98, 100], "distances_Å": {"M–X": 2.17}, "Bader_charges": {"M": 2.57, "X": -1.44}, "gap_at_Γ_eV": {"r²SCAN+rVV10": 1.72, "PBE0-D3(BJ)": 3.08}}, "products": {"distances_Å": {"M–X": 2.3, "M–Y": 2.08, "Y–H": 2.57, "X–H": 1.03}, "Bader_charges": {"M": 2.66, "X": -1.47, "Y": -1.3, "H": 0.42}, "Y's_neighbours_Å": "H 1.00, Ta 2.08, Ta 2.15, Ta 2.68", "other_bonds_changed": {"made": {"N–Ta": 2, "Ta–O(Y)": 1}}, "gap_at_Γ_eV": {"r²SCAN+rVV10": 1.57, "PBE0-D3(BJ)": 2.91}}, "atoms_about_M_in_the_products_Å": "Ta(M) 0.00 0.00 0.00; N -1.37 1.12 -0.94; N 1.62 1.05 -0.65; O(Y) -1.20 -1.61 -0.55; N 0.81 -0.19 2.03; N 1.05 -2.05 0.02; N(X) 0.22 -0.28 -2.28; N -1.81 0.35 1.44; N 0.16 2.43 0.94; H -2.11 -1.46 -0.95; H(H) 0.16 -1.21 -2.70; Ta 2.02 0.60 -2.51; Ta -0.35 -3.31 0.47; Ta -1.22 1.14 -2.94; Ta -3.06 -1.23 1.34; N -1.94 -2.76 1.60; N -3.61 -1.03 -0.61; N 3.14 -0.94 -2.31; N -1.41 -4.27 -1.06; N -0.85 -0.05 -4.68; N 0.03 -3.06 -4.16; Ta -1.20 -1.91 -5.17", "rates": {"25 °C": {"free_energy_of_reaction_eV": -0.6}, "400 °C": {"free_energy_of_reaction_eV": 0.06}, "900 °C": {"free_energy_of_reaction_eV": 0.9}}}}, {"cell": 1, "atoms_M_and_X": [102, 53], "chosen_for": "a low top and low products", "outcome": "The path has one saddle. With the final settings and zero-point energies next to no barrier is left, so it has no rate. M and X stay bonded in the products.", "over_the_free_gas_and_the_bare_film_eV": {"before the top": {"r²SCAN+rVV10": -0.49, "r²SCAN": -0.19, "rev-vdW-DF2": -0.28, "PBE0-D3(BJ)": -0.5}, "top": {"r²SCAN+rVV10": -0.44, "r²SCAN": -0.14, "rev-vdW-DF2": -0.23, "PBE0-D3(BJ)": -0.38}, "products": {"r²SCAN+rVV10": -1.59, "r²SCAN": -1.29, "rev-vdW-DF2": -1.3, "PBE0-D3(BJ)": -1.5}}, "barrier_eV": {"r²SCAN+rVV10": 0.05, "r²SCAN": 0.05, "rev-vdW-DF2": 0.05, "PBE0-D3(BJ)": 0.12}, "r²SCAN+rVV10": {"zero-point_energies_to_add_eV": {"before the top": 0.09, "top": -0.01, "products": 0.11}, "top's_imaginary_wavenumber_with_the_rest_of_the_film_held_per_cm": 760, "bare_film": {"M's_neighbours_Å": "N 1.93, N 2.07, N 2.13, N 2.14, N 2.19, N 2.23", "X's_neighbours_Å": "Ta 1.90, Ta 1.93", "angles_at_X_from_M_degrees": [145], "distances_Å": {"M–X": 1.93}, "Bader_charges": {"M": 2.58, "X": -1.31}, "gap_at_Γ_eV": {"r²SCAN+rVV10": 1.72, "PBE0-D3(BJ)": 3.08}}, "before the top": {"distances_Å": {"M–X": 2.0, "M–Y": 2.66, "Y–H": 1.01, "X–H": 1.72}, "Bader_charges": {"M": 2.61, "X": -1.38, "Y": -1.33, "H": 0.65}, "Y's_neighbours_Å": "H 0.98, H 1.01, Ta 2.32, Ta 2.66", "other_bonds_changed": {"made": {"Ta–O(Y)": 1}}, "gap_at_Γ_eV": {"r²SCAN+rVV10": 1.72, "PBE0-D3(BJ)": 3.09}}, "top": {"distances_Å": {"M–X": 2.02, "M–Y": 2.58, "Y–H": 1.14, "X–H": 1.41}, "Bader_charges": {"M": 2.62, "X": -1.4, "Y": -1.29, "H": 0.58}, "other_bonds_changed": {"made": {"Ta–O(Y)": 1}}, "gap_at_Γ_eV": {"r²SCAN+rVV10": 1.72, "PBE0-D3(BJ)": 3.09}}, "products": {"distances_Å": {"M–X": 2.06, "M–Y": 2.43, "Y–H": 2.38, "X–H": 1.03}, "Bader_charges": {"M": 2.64, "X": -1.39, "Y": -1.31, "H": 0.41}, "Y's_neighbours_Å": "H 0.98, Ta 2.20, Ta 2.34, Ta 2.43", "other_bonds_changed": {"made": {"Ta–O(Y)": 2}}, "gap_at_Γ_eV": {"r²SCAN+rVV10": 1.7, "PBE0-D3(BJ)": 3.05}}, "atoms_about_M_at_the_top_Å": "Ta(M) 0.00 0.00 0.00; N(X) 1.02 -0.79 -1.56; N -0.08 1.69 1.16; N -1.34 -1.50 -0.66; N -1.08 1.33 -1.29; N -0.48 -1.17 1.77; N 1.84 -0.43 1.11; H(H) 1.62 0.48 -1.54; O(Y) 1.60 1.58 -1.26; N -2.72 0.01 1.08; H 1.15 1.97 -2.04; Ta -1.35 -2.19 -2.71; Ta 1.76 -2.40 -2.29; N 0.02 -3.44 -1.54; N 3.49 -1.73 -1.05; N 4.08 1.18 -0.32; Ta 3.29 2.92 -0.50; N 0.42 -2.55 -3.91; N 2.83 3.50 -2.44", "rates": {"25 °C": {"free_energy_of_reaction_eV": -1.03}, "400 °C": {"free_energy_of_reaction_eV": -0.39}, "900 °C": {"free_energy_of_reaction_eV": 0.41}}}}, {"cell": 3, "atoms_M_and_X": [95, 39], "chosen_for": "a low top", "outcome": "The path has one saddle. The molecule rests on another atom than M, and the barrier includes its move from there, where it may split more easily. M and X stay bonded in the products.", "over_the_free_gas_and_the_bare_film_eV": {"before the top": {"r²SCAN+rVV10": -0.65, "r²SCAN": -0.31, "rev-vdW-DF2": -0.56, "PBE0-D3(BJ)": -0.53}, "top": {"r²SCAN+rVV10": -0.29, "r²SCAN": 0.02, "rev-vdW-DF2": -0.16, "PBE0-D3(BJ)": -0.23}, "products": {"r²SCAN+rVV10": -0.9, "r²SCAN": -0.58, "rev-vdW-DF2": -0.73, "PBE0-D3(BJ)": -0.84}}, "barrier_eV": {"r²SCAN+rVV10": 0.35, "r²SCAN": 0.33, "rev-vdW-DF2": 0.4, "PBE0-D3(BJ)": 0.31}, "r²SCAN+rVV10": {"zero-point_energies_to_add_eV": {"before the top": 0.1, "top": -0.02, "products": 0.09}, "top's_imaginary_wavenumber_with_the_rest_of_the_film_held_per_cm": 594, "bare_film": {"M's_neighbours_Å": "N 1.93, N 2.04, N 2.06, N 2.21, N 2.28, N 2.31", "X's_neighbours_Å": "Ta 1.92, Ta 2.06, Ta 2.11", "angles_at_X_from_M_degrees": [103, 119], "distances_Å": {"M–X": 2.06}, "Bader_charges": {"M": 2.61, "X": -1.53}, "gap_at_Γ_eV": {"r²SCAN+rVV10": 1.68, "PBE0-D3(BJ)": 3.05}}, "before the top": {"distances_Å": {"M–X": 2.11, "M–Y": 3.23, "Y–H": 1.0, "X–H": 1.84}, "Bader_charges": {"M": 2.6, "X": -1.58, "Y": -1.32, "H": 0.64}, "Y's_neighbours_Å": "H 1.00, H 1.00, Ta 2.29", "other_bonds_changed": {"made": {"N–Ta": 1, "Ta–O(Y)": 1}}, "gap_at_Γ_eV": {"r²SCAN+rVV10": 1.64, "PBE0-D3(BJ)": 3.01}}, "top": {"distances_Å": {"M–X": 2.28, "M–Y": 2.45, "Y–H": 1.15, "X–H": 1.36}, "Bader_charges": {"M": 2.62, "X": -1.53, "Y": -1.28, "H": 0.58}, "other_bonds_changed": {"made": {"N–Ta": 1}}, "gap_at_Γ_eV": {"r²SCAN+rVV10": 1.67, "PBE0-D3(BJ)": 3.04}}, "products": {"distances_Å": {"M–X": 2.34, "M–Y": 2.14, "Y–H": 2.2, "X–H": 1.03}, "Bader_charges": {"M": 2.65, "X": -1.49, "Y": -1.3, "H": 0.44}, "Y's_neighbours_Å": "H 0.98, Ta 2.14, Ta 2.34", "other_bonds_changed": {"made": {"N–Ta": 1, "Ta–O(Y)": 1}, "parted": {"N–Ta(M)": 1}}, "gap_at_Γ_eV": {"r²SCAN+rVV10": 1.67, "PBE0-D3(BJ)": 3.05}}, "atoms_about_M_at_the_top_Å": "Ta(M) 0.00 0.00 0.00; N -0.51 1.64 -0.98; N -1.94 0.18 0.52; N 1.07 1.26 1.25; N -0.81 -1.75 -1.02; N(X) 1.80 -1.03 0.93; H(H) 0.75 -1.46 1.68; O(Y) -0.38 -1.59 1.82; N 0.88 -0.17 -2.31; H -0.58 -2.41 1.31; N 3.11 0.72 -0.78; Ta 3.06 0.64 1.29; Ta -2.64 -0.13 2.50; Ta 2.58 -2.61 0.23; N 0.92 -3.60 0.03; N -1.93 -1.34 3.94; N 4.56 -0.77 2.07; Ta -0.97 -3.17 4.23", "rates": {"25 °C": {"log10_prefactor_per_s": 14.8, "log10_rate_once_there_per_s": 8.8, "log10_rate_at_1_bar_per_s": 8.8, "its_range_over_the_methods": [5.1, 9.1], "free_energy_of_reaction_eV": -0.35}, "400 °C": {"log10_prefactor_per_s": 13.9, "log10_rate_once_there_per_s": 11.3, "log10_rate_at_1_bar_per_s": 7.3, "its_range_over_the_methods": [4.9, 7.3], "free_energy_of_reaction_eV": 0.28}, "900 °C": {"log10_prefactor_per_s": 13.7, "log10_rate_once_there_per_s": 12.2, "log10_rate_at_1_bar_per_s": 6.4, "its_range_over_the_methods": [5.1, 6.4], "free_energy_of_reaction_eV": 1.07}}}}, {"cell": 3, "atoms_M_and_X": [105, 19], "chosen_for": "being typical", "outcome": "By DFT, the molecule splits at another bond first, so only these products are given, as DFT relaxed them from the potential's. M and X stay bonded in the products.", "over_the_free_gas_and_the_bare_film_eV": {"products": {"r²SCAN+rVV10": -1.42, "r²SCAN": -1.09, "rev-vdW-DF2": -1.31, "PBE0-D3(BJ)": -1.29}}, "r²SCAN+rVV10": {"zero-point_energies_to_add_eV": {"products": 0.12}, "bare_film": {"M's_neighbours_Å": "N 1.89, N 1.90, N 1.91, N 2.01", "X's_neighbours_Å": "Ta 1.91, Ta 1.98, Ta 2.12", "angles_at_X_from_M_degrees": [109, 133], "distances_Å": {"M–X": 1.91}, "Bader_charges": {"M": 2.43, "X": -1.47}, "gap_at_Γ_eV": {"r²SCAN+rVV10": 1.68, "PBE0-D3(BJ)": 3.05}}, "products": {"distances_Å": {"M–X": 2.01, "M–Y": 2.22, "Y–H": 2.66, "X–H": 1.04}, "Bader_charges": {"M": 2.53, "X": -1.51, "Y": -1.32, "H": 0.46}, "Y's_neighbours_Å": "H 0.99, Ta 2.22, Ta 2.23, Ta 2.28", "other_bonds_changed": {"made": {"N–Ta": 2, "Ta–O(Y)": 2}, "parted": {"N–Ta": 1}}, "gap_at_Γ_eV": {"r²SCAN+rVV10": 1.62, "PBE0-D3(BJ)": 2.98}}, "atoms_about_M_in_the_products_Å": "Ta(M) 0.00 0.00 0.00; N 1.36 0.08 -1.35; N -0.95 1.64 0.62; N(X) 0.65 -1.21 1.47; N -1.43 0.05 -1.45; O(Y) 1.42 1.36 1.02; H(H) 0.60 -0.75 2.41; H 2.32 1.02 0.78; N 0.05 -2.52 -0.88; N -2.13 -0.77 1.88; Ta -0.85 -2.67 1.28; Ta 0.76 3.20 -0.15; N 2.66 -2.20 -0.25; Ta 2.50 -2.45 1.63; Ta 1.20 1.95 3.15; N 2.57 2.85 -0.93; N 4.03 0.31 -0.01; N 3.33 -0.72 2.29; N 1.05 0.28 3.98; N 0.97 -3.88 1.57; N -0.90 -2.81 3.20; N 0.68 3.92 1.77; N 3.22 2.42 2.97; N 2.14 -2.76 3.99", "rates": {"25 °C": {"free_energy_of_reaction_eV": -0.84}, "400 °C": {"free_energy_of_reaction_eV": -0.18}, "900 °C": {"free_energy_of_reaction_eV": 0.68}}}}, {"cell": 3, "atoms_M_and_X": [111, 45], "chosen_for": "being typical", "outcome": "The path has one saddle. M and X stay bonded in the products.", "over_the_free_gas_and_the_bare_film_eV": {"before the top": {"r²SCAN+rVV10": -0.6, "r²SCAN": -0.28, "rev-vdW-DF2": -0.48, "PBE0-D3(BJ)": -0.6}, "top": {"r²SCAN+rVV10": 0.23, "r²SCAN": 0.55, "rev-vdW-DF2": 0.35, "PBE0-D3(BJ)": 0.29}, "products": {"r²SCAN+rVV10": 0.02, "r²SCAN": 0.35, "rev-vdW-DF2": 0.15, "PBE0-D3(BJ)": 0.05}}, "barrier_eV": {"r²SCAN+rVV10": 0.83, "r²SCAN": 0.83, "rev-vdW-DF2": 0.82, "PBE0-D3(BJ)": 0.88}, "r²SCAN+rVV10": {"zero-point_energies_to_add_eV": {"before the top": 0.11, "top": -0.01, "products": 0.09}, "top's_imaginary_wavenumber_with_the_rest_of_the_film_held_per_cm": 628, "bare_film": {"M's_neighbours_Å": "N 1.92, N 1.96, N 2.01, N 2.09, N 2.10", "X's_neighbours_Å": "Ta 1.98, Ta 2.09, Ta 2.12, Ta 2.16", "angles_at_X_from_M_degrees": [97, 99, 148], "distances_Å": {"M–X": 2.09}, "Bader_charges": {"M": 2.53, "X": -1.6}, "gap_at_Γ_eV": {"r²SCAN+rVV10": 1.68, "PBE0-D3(BJ)": 3.05}}, "before the top": {"distances_Å": {"M–X": 2.13, "M–Y": 2.13, "Y–H": 1.0, "X–H": 2.35}, "Bader_charges": {"M": 2.61, "X": -1.59, "Y": -1.31, "H": 0.64}, "Y's_neighbours_Å": "H 1.00, H 1.02, Ta 2.13", "other_bonds_changed": {"made": {"N–Ta": 1}}, "gap_at_Γ_eV": {"r²SCAN+rVV10": 1.65, "PBE0-D3(BJ)": 3.02}}, "top": {"distances_Å": {"M–X": 2.24, "M–Y": 2.1, "Y–H": 1.33, "X–H": 1.19}, "Bader_charges": {"M": 2.61, "X": -1.65, "Y": -1.28, "H": 0.54}, "other_bonds_changed": {"made": {"N–Ta": 1}}, "gap_at_Γ_eV": {"r²SCAN+rVV10": 1.66, "PBE0-D3(BJ)": 3.02}}, "products": {"distances_Å": {"M–X": 2.18, "M–Y": 2.16, "Y–H": 1.99, "X–H": 1.04}, "Bader_charges": {"M": 2.61, "X": -1.63, "Y": -1.31, "H": 0.48}, "Y's_neighbours_Å": "H 0.98, Ta 2.16, Ta 2.28", "other_bonds_changed": {"made": {"N–Ta": 3, "Ta–O(Y)": 1}, "parted": {"N–Ta": 1}}, "gap_at_Γ_eV": {"r²SCAN+rVV10": 1.64, "PBE0-D3(BJ)": 3.01}}, "atoms_about_M_at_the_top_Å": "Ta(M) 0.00 0.00 0.00; N 0.55 -1.02 1.55; N 0.86 -1.32 -1.19; N 1.41 1.39 0.42; O(Y) -1.57 -0.24 -1.36; H(H) -1.54 1.06 -1.08; N -1.84 0.01 1.15; N(X) -1.02 1.94 -0.47; H -1.30 -0.28 -2.32; Ta 0.53 3.16 0.39; Ta -2.32 2.09 1.28; N -0.52 3.16 2.04; Ta -1.68 3.39 -1.86; N -1.13 -0.25 -4.11; N -2.75 1.90 -2.81; N -3.30 3.08 -0.24; N -0.08 4.43 -1.03; N -4.54 -0.04 -0.96; N -3.62 -1.01 -3.27", "rates": {"25 °C": {"log10_prefactor_per_s": 14.7, "log10_rate_once_there_per_s": 0.7, "log10_rate_at_1_bar_per_s": 0.5, "its_range_over_the_methods": [-4.1, 0.5], "free_energy_of_reaction_eV": 0.57}, "400 °C": {"log10_prefactor_per_s": 13.8, "log10_rate_once_there_per_s": 7.6, "log10_rate_at_1_bar_per_s": 2.9, "its_range_over_the_methods": [0.5, 2.9], "free_energy_of_reaction_eV": 1.21}, "900 °C": {"log10_prefactor_per_s": 13.6, "log10_rate_once_there_per_s": 10.0, "log10_rate_at_1_bar_per_s": 3.7, "its_range_over_the_methods": [2.3, 3.7], "free_energy_of_reaction_eV": 2.02}}}}], "run_times": ["r²SCAN+rVV10 relaxation of the film alone, in VASP, 3 runs (112 atoms): 707 to 14,136 s each on 16 vCPUs (AMD EPYC, Intel Xeon).", "a search for the reaction's paths with the learned potential PET-MAD and D3(BJ), 3 runs (115 atoms): 6,343 to 8,191 s each on 8 vCPUs (AMD EPYC).", "r²SCAN+rVV10 search for the saddle and its two sides, in VASP, with the learned potential PET-MAD choosing the steps, 5 runs (115 atoms): 1,485 to 9,915 s each on 16 vCPUs (AMD EPYC, Intel Xeon).", "r²SCAN+rVV10 relaxation of the products, in VASP, with the learned potential PET-MAD choosing the steps, 5 runs (115 atoms): 385 to 1,936 s each on 16 vCPUs (AMD EPYC, Intel Xeon).", "single points in r²SCAN+rVV10, then rev-vdW-DF2, then r²SCAN, then PBE0-D3(BJ), in VASP, 14 runs (3 to 115 atoms): 158 to 7,107 s each on 16 vCPUs (AMD EPYC, Intel Xeon).", "r²SCAN+rVV10 vibrations of the reacting atoms, by finite differences, in VASP, 16 runs (112 to 115 atoms): 1,491 to 4,322 s each on 16 vCPUs (AMD EPYC, Intel Xeon).", "r²SCAN+rVV10 single points with no spin, opposed spins and as a triplet, in VASP, 8 runs (115 atoms): 1,353 to 3,058 s each on 16 vCPUs (AMD EPYC, Intel Xeon).", "r²SCAN+rVV10 relaxation of the film once the gas is taken out, in VASP, with the learned potential PET-MAD choosing the steps, 5 runs (112 atoms): 835 to 2,391 s each on 16 vCPUs (AMD EPYC, Intel Xeon).", "r²SCAN+rVV10 relaxation and vibrations of the free gas, in VASP (3 atoms): 507 s on 16 vCPUs (Intel Xeon)."]}